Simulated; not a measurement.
{"formula": "Na2Ba2UO2S4", "space_group": "P-1", "property": "point defect", "of": {"defect": "F on S's site", "site": ["S", "2i", 0.319, 0.6576, 0.8196]}, "method": {"name": "r²SCAN supercell at one k-point, searched from several starting structures in PBEsol, relaxed in VASP, given its energies by single points in our DFT code, corrected for its size, and set against HSE06's band edges", "program": "VASP 6.6.1 for the supercells' structures, with our DFT code for their energies, our DFT code for the band edges and the permittivity, and pydefect 0.10.1 for the correction", "known_error": "Twenty donors' levels were 0.15 eV from measured ones on average, but the seven deeper than 0.1 eV were 0.4 off and the worst 1.4; formation energies were 0.5 eV off for Schottky and Frenkel pairs, nearly all in halides, and a like calculation of neutral oxygen vacancies was 0.8 eV off. All those tests but the oxygen vacancies' had VASP's energies for the supercells, and not our DFT code's. The cells weren't relaxed again in our DFT code, which would usually change the energies only slightly. A capture's relaxation and emission peak are more sensitive to that."}, "notes": ["Charges from +1 to −1 were calculated, in a supercell of 55 atoms whose images lie 10.6 Å apart. There, at one mean-value k-point, away from Γ, VASP relaxed eleven defect structures with PBEsol, and then, with r²SCAN, the best at each charge that the defect held. A relaxation stops, often at its first step in the second functional, once it is predicted to gain under 4 meV more in the first or 8 meV in the second, and that gain is counted. One that runs out of steps may have up to 50 meV left. The size correction (after Kumagai and Oba) uses a static permittivity of 10.6 to 15.3 by axis. Of two sites it is on the one that is lowest at a charge of +1, by 0.09 eV in PBEsol. Its other charges were started only there, and on another site its levels may differ.", "The remaining notes are on the crystal's structure and ground state.", "The gap in r²SCAN is typically 20 to 30% too narrow, by our tests."], "caution": "Some of these results are doubtful; see the notes after them.", "structure": {"cell": {"a": 6.394, "b": 6.744, "c": 6.793, "alpha": 81.21, "beta": 67.13, "gamma": 72.77}, "sites": [["Na", "2i", 0.1291, 0.4063, 0.2104], ["Ba", "2i", 0.4187, 0.8095, 0.3247], ["U", "1a", 0, 0, 0], ["O", "2i", 0.2353, 0.0845, 0.0445], ["S", "2i", 0.1016, 0.1988, 0.6177], ["S", "2i", 0.319, 0.6576, 0.8196]], "relaxed_in": "r²SCAN", "starting_structure": "a measured one from the Crystallography Open Database"}, "values": {"host_band_gap_eV": 2.56, "stable_charges": [1, 0], "further_charges_may_be_stable": true, "transition_levels": [{"charges": "+1/0", "above_valence_band_eV": 1.32, "below_conduction_band_eV": 1.23}], "formation_energy_with_fermi_level_at_valence_band_top_eV": {"+1": -0.66, "0": 0.67}, "formation_energy_with_fermi_level_in_mid_gap_eV": 0.62, "growth_for_these_energies": {"favours_the_defect": "most", "chemical_potentials_from_elements_at_0_K_eV": {"F": -4.47, "S": -0.96}, "in_equilibrium_with": ["solid BaS from the Materials Project", "solid NaUO₃ from the Materials Project", "solid NaBa₃US₆ (structure by analogy)", "solid NaF from the Materials Project"]}, "unpaired_electrons": {"+1": 0, "0": 1}, "capture_of_a_carrier": {"charge_before": 0, "captures": "hole", "zero_phonon_line_eV": 1.33, "relaxation_energy_eV": null, "mean_phonon_energy_meV": null, "huang_rhys_factor": null, "classical_barrier_to_nonradiative_capture_eV": null, "emission_peak_if_radiative_eV": null, "emission_width_at_300_K_eV": null}}, "ground_state": {"method": "r²SCAN", "program": "our DFT code", "energy_above_hull_meV_per_atom": 0, "magnetic_order": "none"}, "notes_on_the_results": {"notes": ["Those differ slightly, which adds to the error of any difference between the runs, and can by itself fail a check.", "Aligned by the mean electrostatic potential, HSE06's valence-band top lies 0.34 eV below r²SCAN's, and its conduction-band bottom 0.79 eV above r²SCAN's, whose gap is 1.42 eV with the supercell's settings. These values leave out spin–orbit coupling, which narrows the ground state's gap by 0.07 eV. Unless it is said below, a deep level stays put while those edges move, so its depth changes by that edge's shift.", "The formation energies and levels are from single points in our DFT code with r²SCAN, at the same k-point, on the structures that VASP relaxed: the perfect cell's and the defect's at charges of +1 and 0. The elements' energies are our DFT code's too, as the chemical potentials are. The structures, the spins, the orbitals that decide which states count and the relaxation that follows a capture are VASP's. So are r²SCAN's own gap and band edges above, and the energy by which the perfect crystal traps a carrier, which therefore compares only roughly with the energies here.", "At a charge of +1, it has 1 U at 2.24 Å, 1 Na at 3.08 Å and 1 Ba at 3.13 Å, where S had 1 U at 2.67 Å, 2 Na at 2.96 to 3.11 Å and 2 Ba at 3.20 to 3.23 Å (of which 1 Na is now 3.21 Å away and 1 Ba is now 3.55 Å away), and lies 0.5 Å off the site. At a charge of 0, with one unpaired electron and 88% of the atoms' spin on one U, it has 1 U at 2.33 Å, 1 Na at 2.93 Å and 2 Ba at 2.96 to 3.37 Å, where S had 1 U at 2.67 Å, 2 Na at 2.96 to 3.11 Å and 2 Ba at 3.20 to 3.23 Å (of which 1 Na is now 3.30 Å away), and lies 0.5 Å off the site.", "At a charge of 0 the defect can capture a hole from the valence-band top, which frees 1.33 eV. The energy that the atoms then give to phonons is too sensitive to the small forces that were left on the initial structure, so it isn't given, and nor is what follows from it. Any error in HSE06's gap passes into these energies. The hole is taken from its band's edge, though by this method it first traps itself in this crystal, by 0.33 eV, which would lower the zero-phonon line by as much.", "Much of the conduction-band bottom lies on U, whose 5f levels r²SCAN misplaces, so the defect's levels are less sure than usual. At a charge of −1 the extra electrons spread widely from each of the search's usual starting structures that settled in PBEsol, whose conduction band lies too low. A DX centre isn't ruled out.", "F₂ and O₂ are taken as no richer than at 1000 K and 1 bar, and all else is at 0 K. With the Fermi level less than 0.66 eV above the valence-band top its energy is below zero, so it would form until it had pushed the Fermi level back.", "Only the nearest neighbours are listed, so longer bonds may be left out. HSE06 often makes so wide a gap too narrow, by a few tenths of an eV or, in the widest, by over 2 eV, so levels may lie further from one edge or both than is given, and one just inside the true gap may be missed. The edges' error also passes into the formation energies of charged states, and of those with a shallow or localised carrier."]}, "run_times": {"this_property": ["Our DFT code, r²SCAN single point (11 atoms, 36 k-points): 7 s on 4 vCPUs (AMD EPYC).", "Our DFT code, HSE06 single point with band energies (11 atoms, 75 k-points, bands at 4 k-points): 3.0 min on 32 vCPUs (AMD EPYC).", "Our DFT code, r²SCAN single point with band energies (11 atoms, 80 k-points, bands at 4 k-points): 20 s on 4 vCPUs (AMD EPYC).", "Our DFT code, r²SCAN DFPT Γ-point phonons, permittivity and Born charges with their ground state (11 atoms, 120 k-points, 288-point k-mesh for the field's response in a reduced basis, 8×8×8 k-mesh for the sum of the electric susceptibility): 7.3 min on 16 vCPUs (AMD EPYC).", "pydefect, finite-size charge corrections, 12 runs: 2 to 4 s each on 4 vCPUs, summing to 27 s.", "Our DFT code, r²SCAN single point, 3 runs (55 atoms, 1 k-point): from 66 s to 5.7 min (spin-polarised) on 4 vCPUs (Intel Xeon), summing to 8.8 min.", "Its runs, timed or not, include those on the perfect crystal, and any on an element, but not those behind its hull of competing phases."]}}